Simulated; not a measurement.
{"formula": "Cd4AsTe2I", "space_group": "I-42m", "property": "band gap under pressure", "method": {"name": "r²SCAN+rVV10, from cells of slightly less and more volume with the shape and atoms relaxed, at 0 K", "program": "dft", "known_error": "In our tests of r²SCAN on nine mostly stiff crystals without moments, the gap's dE/d ln V was on average 1.0 eV from the measured one and its dE/dP 7 meV per GPa, though a soft crystal's error per GPa can be many times that."}, "notes": ["The slopes leave out spin–orbit coupling, which can change them.", "The remaining notes are on the crystal's structure and ground state.", "Without spin–orbit coupling, a narrow gap in r²SCAN+rVV10 of a compound of Sb, Te, Hg or Tl can be too wide as well as too narrow.", "With spin–orbit coupling a gap in r²SCAN+rVV10 is usually too narrow, so it needn't be nearer the real one than the gap without."], "structure": {"cell": {"a": 6.471, "c": 12.959}, "sites": [["Cd", "8i", 0.2165, 0.2165, 0.125], ["As", "2a", 0, 0, 0], ["Te", "4d", 0, 0.5, 0.25], ["I", "2b", 0, 0, 0.5]], "relaxed_in": "r²SCAN+rVV10", "starting_structure": "a calculated one from the Alexandria database"}, "values": {"gap_slope_with_pressure_meV_per_GPa": 62.6, "gap_slope_with_log_volume_eV": -2.44, "least_direct_gap_slope_with_log_volume_eV": -2.44, "hydrostatic_bulk_modulus_GPa": 39.0}, "ground_state": {"method": "r²SCAN+rVV10", "program": "dft", "energy_above_hull_meV_per_atom": 15, "band_gap_eV": 1.11, "band_gap_with_spin_orbit_eV": 0.9, "magnetic_order": "none"}, "notes_on_the_results": {"notes": ["With 2% less and more volume (steps of 0.02 in ln V), and the shape and atoms relaxed, the pressure changes by +0.82 and −0.74 GPa, which is a bulk modulus of 39.0 GPa. Each 1% of volume changes a by 0.36% and c by 0.27%.", "The r²SCAN+rVV10 gap changes by +49 meV when squeezed and by −49 meV when stretched, so dE/d ln V is −2.44 eV and dE/dP is 62.6 meV per GPa.", "The gap stays direct, so the least direct gap has nearly the same slope."]}, "run_times": {"this_property": ["r²SCAN+rVV10 relaxation in a fixed cell, 5 runs (8 atoms, 147 k-points): from 5 s (1 step) to 15 s (4 steps) on 16 vCPUs, summing to 61 s.", "r²SCAN+rVV10 single point with band energies, 3 runs (8 atoms, 32 k-points, bands at 31 k-points): 24 to 25 s each on 4 vCPUs (Intel Xeon), summing to 73 s.", "Together these used 21 vCPU-minutes."]}}